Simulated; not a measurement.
{"formula": "Bi11Co2O20", "space_group": "P1", "property": "Bader charges", "method": {"name": "r²SCAN+U (U = 2.3 eV on Co), with Bader's analysis of the density", "program": "our DFT code", "known_error": "In our tests on over 100 crystals, our DFT code's and VASP's mean charges of an element differed by 0.01 e in the median, and by about 0.3 e at most, in perchlorates, where our DFT code's match a calculation with all the electrons."}, "notes": ["Sites are numbered by element in the order of the structure's list, and are given only where an element's atoms differ by 0.05 e or more.", "A Bader charge is not an oxidation state: in a salt it's usually smaller, and in an alloy it also counts how the atoms share the space.", "Our own script averages the atoms' charges, and gives any maximum of the density on a bond between two like atoms of a non-metal or metalloid to those atoms.", "The values leave out spin–orbit coupling.", "The remaining notes are on the crystal's structure and ground state.", "In our tests on oxides, the gap in r²SCAN with a U missed measured ones by 0.5 eV on average, and was about as often too wide as too narrow.", "r²SCAN+U can choose the wrong magnetic order, or give one to a crystal that really has none."], "caution": "The crystal's structure or ground state is in some doubt; see the notes after the results.", "structure": {"cell": {"a": 9.008, "b": 8.832, "c": 8.599, "alpha": 108.86, "beta": 108.87, "gamma": 110.3}, "sites": [["Bi", "1a", 0, 0, 0], ["Bi", "1a", -0.0145, 0.6416, 0.3332], ["Bi", "1a", 0.1562, 0.1452, 0.6903], ["Bi", "1a", 0.1989, 0.5405, 0.0539], ["Bi", "1a", 0.2898, 0.8361, 0.8247], ["Bi", "1a", 0.3659, 0.0434, 0.3891], ["Bi", "1a", 0.6208, 0.6672, -0.0008], ["Bi", "1a", 0.6521, 0.8225, 0.477], ["Bi", "1a", 0.701, 0.1889, 0.8816], ["Bi", "1a", 0.8025, 0.4956, 0.6784], ["Bi", "1a", 0.8578, 0.1871, 0.3398], ["Co", "1a", 0.345, 0.4348, 0.5166], ["Co", "1a", 0.5001, 0.3642, 0.2126], ["O", "1a", 0.1053, 0.9522, 0.8012], ["O", "1a", 0.1248, 0.221, 0.4245], ["O", "1a", 0.141, 0.7069, 0.9349], ["O", "1a", 0.0853, 0.604, 0.5613], ["O", "1a", 0.2385, 0.7121, 0.3091], ["O", "1a", 0.2569, 0.9856, 0.5777], ["O", "1a", 0.3549, 0.4227, 0.3047], ["O", "1a", 0.3963, 0.5978, 0.7572], ["O", "1a", 0.4477, 0.353, -0.0106], ["O", "1a", 0.5078, 0.3455, 0.5995], ["O", "1a", 0.4907, 0.7382, 0.1733], ["O", "1a", 0.501, 0.1651, 0.2135], ["O", "1a", 0.6155, 0.0754, 0.5494], ["O", "1a", 0.7181, 0.5681, 0.3886], ["O", "1a", 0.7495, 0.9651, 0.0706], ["O", "1a", 0.7821, 0.7239, 0.8169], ["O", "1a", 0.8597, 0.45, 0.9216], ["O", "1a", 0.8707, 0.9553, 0.4428], ["O", "1a", 0.8812, 0.0972, 0.8335], ["O", "1a", 0.8989, 0.3446, 0.1873]], "relaxed_in": "r²SCAN+U (U = 2.3 eV on Co)", "starting_structure": "a calculated one from the Materials Project"}, "values": {"mean_charges_e": {"Bi": 1.89, "Co": 1.66, "O": -1.21}, "charges_of_unlike_sites_e": {"Bi1": 1.88, "Bi2": 1.9, "Bi3": 1.89, "Bi4": 1.86, "Bi5": 1.91, "Bi6": 1.9, "Bi7": 1.91, "Bi8": 1.92, "Bi9": 1.87, "Bi10": 1.91, "Bi11": 1.88, "Co1": 1.64, "Co2": 1.69, "O1": -1.24, "O2": -1.21, "O3": -1.23, "O4": -1.21, "O5": -1.22, "O6": -1.23, "O7": -1.14, "O8": -1.2, "O9": -1.14, "O10": -1.22, "O11": -1.24, "O12": -1.1, "O13": -1.23, "O14": -1.15, "O15": -1.23, "O16": -1.22, "O17": -1.24, "O18": -1.24, "O19": -1.22, "O20": -1.24}, "mean_basin_volumes_Å3": {"Bi": 20.2, "Co": 9.7, "O": 14.4}}, "ground_state": {"method": "r²SCAN+U", "program": "our DFT code", "energy_above_hull_meV_per_atom": 53, "magnetic_order": "ferrimagnetic", "kind_of_order_is_decided_in_this_method": false}, "notes_on_the_results": {"notes": ["The remaining notes are on the crystal's structure and ground state.", "The crystal's relaxation moved far from the starting structure.", "The magnetic order is undecided, since the lowest states are too close to rank with confidence.", "The gap depends on the order: in r²SCAN+U and on the same k-points, another state, with opposed spins and no net moment, has a gap that is 0.08 eV wider."]}, "run_times": {"this_property": ["Our DFT code, r²SCAN+U single point with Bader charges (33 atoms, 96 k-points, spin-polarised): 2.9 min on 16 vCPUs (AMD EPYC)."]}}